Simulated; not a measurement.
{"formula": "Ba2Sn2Sb2P", "space_group": "C2/m", "property": "Mössbauer parameters", "of": {"nucleus": "119Sn"}, "method": {"name": "r²SCAN+rVV10", "program": "dft", "known_error": "In our tests its isomer shifts missed 27 measured ones by 0.12 mm/s on average, and its splittings were typically a quarter off, and too large for tin(II)."}, "notes": ["The parameters are for atoms at rest. Velocities are for the γ ray of 23.87 keV. The splitting has the sign of eQVzz, for the excited level's tabulated quadrupole moment Q of −132 mb (Stone, IAEA, INDC(NDS)-0833, 2021).", "The isomer shift is against CaSnO₃ or SnO₂, from the density at the nucleus by a straight line that is fitted to the measured shifts of 27 sites. How well it ranks similar crystals hasn't been tested.", "Spin–orbit coupling is left out, which can move the gradients at and beside Sn and Sb. In our tests it moved some heavy elements' by next to nothing, and Bi's in Bi₂Se₃ by over half."], "structure": {"cell": {"a": 13.092, "b": 4.237, "c": 9.517, "beta": 119.26}, "sites": [["Ba", "4i", 0.4569, 0, 0.7184], ["Sn", "4i", 0.2255, 0, 0.1176], ["Sb", "4i", 0.1662, 0, 0.6465], ["P", "2a", 0, 0, 0]], "relaxed_in": "r²SCAN+rVV10", "starting_structure": "a calculated one from the Alexandria database"}, "values": {"sites": {"Sn": {"isomer_shift_mm_per_s": 2.44, "quadrupole_splitting_mm_per_s": -0.4, "Vzz_1e21_V_per_m2": 4.66, "asymmetry": 0.39, "Vzz_axis": "at 13° to its shortest bond (to P)"}}}, "ground_state": {"method": "r²SCAN+rVV10", "program": "dft", "energy_above_hull_meV_per_atom": 60, "magnetic_order": "none"}, "notes_on_the_results": {"notes": ["By Löwdin's projections, Sn's valence shell holds 1.51 s and 2.31 p electrons, of which the p orbital along the axis of Vzz holds 0.73 electrons, and the two across it 0.79 each on average. These counts move charge from anions to cations, so they compare only between sites with like neighbours, and to about 0.03 electron. In our tests an imbalance of under 0.2 electron followed the gradient poorly. In a few test crystals an s electron was worth about +3.6 mm/s of shift, and a p electron −0.4."]}, "run_times": {"this_property": ["r²SCAN+rVV10 single point with electric field gradients, 2 runs (7 atoms): 16 s (800 k-points) and 34 s (1,701 k-points) on 16 vCPUs (AMD EPYC).", "r²SCAN+rVV10 single point (7 atoms, 432 k-points): 18 s on 16 vCPUs (AMD EPYC).", "Together these used 18 vCPU-minutes."]}}